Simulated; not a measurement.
{"formula": "Sc2Ir5InB2", "space_group": "P4/mbm", "property": "electric field gradients and quadrupole couplings", "method": {"name": "r²SCAN", "program": "dft", "known_error": "These runs use's own PAW data, which differ from the ground state's."}, "notes": ["The gradients are for atoms at rest. Vzz is the tensor's principal value of largest size. A coupling is the size of eQVzz/h, for the isotope's tabulated quadrupole moment Q (Stone, IAEA, INDC(NDS)-0833, 2021). A site's number counts its element's sites in the structure's order.", "Spin–orbit coupling is left out, which can move the gradients at and beside Ir and In. In our tests it moved some heavy elements' by next to nothing, and Bi's in Bi₂Se₃ by over half."], "caution": "Some of these results are doubtful; see the notes after them.", "structure": {"cell": {"a": 9.522, "c": 3.098}, "sites": [["Sc", "4g", 0.1766, 0.6766, 0], ["Ir", "2c", 0, 0.5, 0.5], ["Ir", "8j", 0.0709, 0.2244, 0.5], ["In", "2a", 0, 0, 0], ["B", "4g", 0.3778, 0.8778, 0]], "relaxed_in": "r²SCAN", "starting_structure": "a calculated one from the Alexandria database"}, "values": {"sites": {"Sc": {"Vzz_1e21_V_per_m2": 0.67, "asymmetry": 0.87, "isotope": "45Sc", "quadrupole_coupling_size_MHz": 3.55, "highest_NQR_line_MHz": 0.7}, "Ir1": {"Vzz_1e21_V_per_m2": 21.6, "asymmetry": 0.4, "Vzz_axis": "along c", "isotope": "191Ir", "quadrupole_coupling_size_MHz": 427, "highest_NQR_line_MHz": 219}, "Ir2": {"Vzz_1e21_V_per_m2": 9.59, "asymmetry": 0.72, "Vzz_axis": "along c", "isotope": "191Ir", "quadrupole_coupling_size_MHz": 189, "highest_NQR_line_MHz": 102}, "In": {"Vzz_1e21_V_per_m2": 7.38, "asymmetry": 0.0, "isotope": "115In", "quadrupole_coupling_size_MHz": 138, "highest_NQR_line_MHz": 23.0}, "B": {"Vzz_1e21_V_per_m2": 0.41, "asymmetry": 0.73, "isotope": "11B", "quadrupole_coupling_size_MHz": 0.399, "highest_NQR_line_MHz": 0.217}}}, "ground_state": {"method": "r²SCAN", "program": "dft", "energy_above_hull_meV_per_atom": 0, "magnetic_order": "none"}, "notes_on_the_results": {"notes": ["By Löwdin's projections in the DFT code, Ir1's d orbitals hold 7.88 electrons, and dxy + dx²−y² − (dxz + dyz)/2 − dz² is +0.06, with z along the axis of Vzz; Ir2's d orbitals hold 8.02 electrons, and dxy + dx²−y² − (dxz + dyz)/2 − dz² is +0.04, with z along the axis of Vzz. These counts move charge from anions to cations, so they compare only between sites with like neighbours, and to about 0.03 electron. A positive imbalance makes Vzz more positive, but uneven p orbitals, which aren't counted, often outweigh it.", "The gradient at Ir1 and Ir2 is less sure than the known error says.", "At Sc, In and B, a coarser mesh of k-points may change the gradient by up to a quarter, or by 0.04 × 10²¹ V/m² where it is small.", "Where the asymmetry is near 1, Vzz's sign and axis say little."]}, "run_times": {"this_property": ["r²SCAN single point with electric field gradients (20 atoms, 650 k-points): 52 s on 4 vCPUs (Intel Xeon).", "r²SCAN single point with electric field gradients on a coarser k-mesh as a check (20 atoms, 324 k-points): 54 s on 4 vCPUs (Intel Xeon).", "r²SCAN single point (20 atoms, 324 k-points): 20 s on 16 vCPUs (Intel Xeon).", "Together these used 12 vCPU-minutes."]}}